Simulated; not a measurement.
{"material": "amorphous SiO₂/largely crystalline HfO₂ with an oxide layer of 75% Te and 25% Zr", "family": "dipole layers between amorphous silica and largely crystalline hafnia", "design": {"dopant": "Te", "codopant": "Zr", "share": 25}, "added_cations_1e14_per_cm2": {"Te": 5.44, "Zr": 1.81}, "method": "Learned potentials made this structure. NEP89 quenched the two films, and PET-MAD relaxed them, and then, with every mass set to 25 u, melted the middle of the stack at 5000 K, held it at 3200 K for 4.5 ps, cooled it to 1400 K in 9 ps and then to 100 K, and relaxed it. r²SCAN at 500 eV (PAW, Γ point, dipole correction) then relaxed it for up to 12 steps, towards 0.12 eV/Å. Atoms tagged 0 stayed where the potentials put them, and those tagged 2 moved as one body. The undoped stacks' and crystalline oxides' values were calculated beforehand in the DFT code, with the same PAW files. A threshold shift is the vacuum step of a blank, which is the same stack with a layer of HfO₂, less this stack's.", "check_against_measurements": "This method missed its check: for six elements, differences between mean shifts were 0.32 V off, where 0.25 was allowed and predicting no change gives 0.44. That supports a large change's direction, and not its size. The other quantities are unchecked. No measured shift was compared for Te. No measured shift was compared for Zr.", "limits": "There is no silicon channel, gate metal or fixed charge, and the layer was put at the interface by hand. The potentials have no explicit long-range electrostatics. PET-MAD's energies favour large dipoles more than r²SCAN's do, so it probably exaggerates differences between layers. The slab's free faces can set its gap. The melt's height is fixed by an assumed volume for each oxide, which the added thickness mostly repeats.", "note": "This is one small glass. Its step scatters from glass to glass by 0.6 to 1.2 V, depending on the layer, so only the mean of many is a prediction. A state's shares are as the DFT code divides it among the atoms, and another division would give other shares.", "zero_of_the_shifts": "The blank only adds HfO₂ to HfO₂, which should shift nothing, yet its vacuum step lies 0.26 ± 0.05 V from that of the stack with no layer, for an unknown cause. So the zero of these shifts is unsure by about that much, and those from the blank were mostly more negative than the measured ones.", "threshold_shift_of_all_cells_V": {"mean": -0.697, "standard_error": 0.067, "cells": 126, "mean_from_the_stack_with_no_layer": -0.439}, "left_out_of_the_mean_because": "the gap was under 0.2 eV", "r2SCAN": {"vacuum_step_hafnia_less_silica_eV": -2.732, "slab_gap_eV": 0.063, "highest_filled_state_shares": {"O": 0.95, "Si": 0.05, "Hf": 0.0, "Zr": 0.0, "Te": 0.01}, "lowest_empty_state_shares": {"O": 0.49, "Si": 0.01, "Hf": 0.01, "Zr": 0.03, "Te": 0.46}, "threshold_shift_V": 0.903, "largest_force_left_eV_per_angstrom": 0.076, "dopants": {"Te": {"effective_coordination_number": 3.12, "oxygen_bond_angstrom": 1.917, "share_of_its_oxygens_on_Si": 0.28, "share_of_its_oxygens_on_Hf": 0.39}, "Zr": {"effective_coordination_number": 4.68, "oxygen_bond_angstrom": 2.053, "share_of_its_oxygens_on_Si": 0.45, "share_of_its_oxygens_on_Hf": 0.36}}, "Si_O_Si_bridges": 41, "oxygens_on_one_Si": 14, "O_O_bonds": 0}, "structure_from_the_learned_potentials": {"cell_angstrom": [10.5, 10.5, 30.0], "elements": "O O Si O O Si O O O O Si Si O Si O O Si Si Si O Si O O O Si Si O O O O Si Si O O O O Si O O O O O Si O Si Si O Si O O O O Si O O O O O O O O Si O Si Si Si O O Si O O O O O Hf O O O O O O Hf Hf Hf Hf O Hf Hf O O O O O O O Hf O Hf O O O O O O Hf O Hf Hf O O Hf O Hf O O O O O Hf Hf Hf O O Hf O O O Hf O O O Hf Hf O O Hf O O O O Hf Hf O O O Zr O Te Te O O O Te Te O O Te O Te O O O O O Zr O O O", "tags": "100111001101111001110010100101000110100000010100001100010110011111110101211221212111122111112222212112211222112221221111111122221112212212112222111111111111111111111111", "positions_angstrom": [[7.152, 5.476, 11.953], [4.109, 6.675, 7.51], [1.584, 4.051, 8.033], [7.762, 7.922, 11.781], [3.316, 2.531, 10.042], [3.472, 0.976, 9.507], [2.352, 7.379, 5.756], [8.678, 5.124, 7.65], [9.423, 9.936, 12.2], [8.846, 3.41, 9.755], [1.629, 8.667, 6.477], [6.47, 6.987, 12.004], [2.806, 0.315, 15.988], [1.781, 8.959, 9.6], [7.085, 3.553, 18.52], [1.655, 8.47, 8.103], [7.398, 9.168, 8.566], [3.645, 6.789, 11.207], [7.964, 9.552, 11.614], [4.108, 0.376, 10.932], [3.836, 0.393, 6.334], [2.869, 3.189, 7.565], [9.364, 3.597, 12.265], [0.127, 3.354, 7.868], [4.384, 6.948, 14.058], [7.943, 5.652, 6.286], [7.91, 9.407, 5.466], [3.908, 9.753, 13.321], [6.96, 10.434, 7.646], [2.718, 7.884, 10.433], [5.672, 6.67, 7.929], [6.789, 10.482, 6.025], [5.194, 10.15, 5.784], [2.147, 0.048, 9.473], [5.207, 7.223, 11.053], [5.534, 3.272, 6.691], [2.196, 2.906, 13.586], [0.074, 8.82, 5.989], [6.182, 8.06, 8.625], [6.534, 6.389, 6.598], [7.602, 4.289, 5.413], [2.514, 9.981, 6.083], [3.943, 3.288, 6.335], [0.352, 9.145, 10.345], [9.007, 8.393, 6.192], [2.685, 1.349, 17.236], [3.984, 0.674, 7.94], [2.973, 6.073, 6.504], [8.116, 2.613, 7.316], [3.692, 1.853, 5.581], [7.83, 1.654, 11.515], [1.529, 4.327, 9.633], [9.042, 3.619, 8.164], [3.614, 4.779, 5.681], [7.008, 1.477, 5.38], [0.806, 2.313, 14.235], [8.846, 6.849, 5.639], [8.946, 2.072, 17.049], [3.564, 5.224, 10.812], [8.65, 8.45, 7.79], [5.913, 5.393, 8.897], [0.231, 10.429, 11.363], [10.359, 1.444, 10.834], [9.109, 2.475, 11.044], [3.25, 0.327, 12.356], [2.65, 3.883, 10.69], [3.835, 2.462, 20.977], [5.999, 0.632, 14.92], [7.038, 2.917, 6.15], [7.776, 9.752, 10.023], [1.665, 5.462, 7.255], [6.654, 5.721, 20.404], [0.415, 5.966, 24.613], [6.677, 0.753, 18.709], [2.728, 4.164, 20.467], [8.055, 7.707, 22.604], [5.335, 0.712, 22.8], [9.584, 5.919, 17.087], [8.1, 2.455, 24.559], [0.454, 9.974, 14.736], [0.41, 2.466, 24.618], [5.235, 9.438, 19.03], [2.456, 7.714, 20.421], [10.252, 6.089, 19.158], [5.07, 6.108, 19.202], [0.408, 9.468, 24.62], [6.807, 4.206, 24.186], [7.686, 7.687, 20.514], [1.055, 7.704, 18.9], [6.659, 9.529, 20.596], [9.164, 6.026, 20.907], [6.312, 7.725, 18.927], [8.055, 4.204, 22.601], [8.1, 9.452, 24.565], [5.334, 4.211, 22.796], [1.557, 7.717, 24.19], [0.085, 0.714, 22.802], [2.717, 0.782, 20.537], [2.805, 7.723, 22.604], [1.503, 2.504, 19.939], [9.308, 2.425, 20.89], [8.055, 0.703, 22.606], [5.334, 7.715, 22.798], [0.334, 7.326, 15.076], [7.845, 3.999, 20.471], [0.083, 7.716, 22.804], [4.219, 2.462, 23.085], [6.806, 7.707, 24.189], [1.078, 1.802, 17.269], [5.362, 5.475, 17.223], [1.555, 0.716, 24.194], [8.104, 5.951, 24.559], [9.47, 2.461, 23.088], [3.95, 9.613, 20.826], [5.658, 2.46, 24.613], [2.851, 9.468, 24.564], [1.756, 5.512, 16.827], [3.199, 0.571, 18.582], [4.487, 9.928, 15.289], [10.274, 9.293, 19.28], [10.274, 2.352, 18.913], [1.391, 9.657, 20.466], [1.647, 0.036, 12.138], [7.768, 0.763, 20.552], [2.806, 4.214, 22.6], [2.856, 5.966, 24.554], [2.853, 2.47, 24.562], [9.472, 5.96, 23.087], [2.71, 3.946, 14.712], [6.763, 2.429, 20.902], [8.997, 7.723, 18.99], [9.468, 9.463, 23.091], [6.804, 0.706, 24.191], [9.15, 9.33, 20.996], [5.662, 5.96, 24.61], [4.223, 5.963, 23.082], [3.917, 5.987, 20.948], [0.084, 4.211, 22.802], [1.404, 5.747, 20.373], [3.826, 7.76, 19.002], [1.56, 4.214, 24.188], [4.218, 9.464, 23.089], [5.657, 9.46, 24.617], [2.806, 0.72, 22.607], [1.949, 3.645, 12.144], [3.491, 4.522, 16.503], [3.974, 7.924, 15.238], [0.178, 5.493, 15.653], [6.976, 2.124, 17.328], [3.649, 2.61, 16.959], [3.344, 6.803, 12.837], [10.422, 9.657, 17.195], [9.064, 5.474, 12.221], [1.181, 8.83, 16.026], [8.915, 5.69, 14.053], [9.366, 0.607, 19.167], [6.604, 5.65, 15.729], [4.776, 5.492, 14.832], [6.887, 1.426, 13.362], [6.952, 3.876, 15.573], [3.597, 4.651, 18.737], [9.579, 4.175, 19.073], [5.904, 7.265, 13.514], [5.174, 9.596, 17.106], [10.181, 1.23, 15.414], [6.83, 10.137, 12.64], [8.544, 1.31, 14.328], [3.287, 1.753, 13.199]]}, "structure_after_r2SCAN": {"cell_angstrom": [10.5, 10.5, 30.0], "elements": "O O Si O O Si O O O O Si Si O Si O O Si Si Si O Si O O O Si Si O O O O Si Si O O O O Si O O O O O Si O Si Si O Si O O O O Si O O O O O O O O Si O Si Si Si O O Si O O O O O Hf O O O O O O Hf Hf Hf Hf O Hf Hf O O O O O O O Hf O Hf O O O O O O Hf O Hf Hf O O Hf O Hf O O O O O Hf Hf Hf O O Hf O O O Hf O O O Hf Hf O O Hf O O O O Hf Hf O O O Zr O Te Te O O O Te Te O O Te O Te O O O O O Zr O O O", "tags": "100111001101111001110010100101000110100000010100001100010110011111110101211221212111122111112222212112211222112221221111111122221112212212112222111111111111111111111111", "positions_angstrom": [[7.246, 5.37, 11.959], [4.109, 6.675, 7.51], [1.584, 4.051, 8.033], [7.826, 7.833, 11.752], [3.316, 2.45, 10.029], [3.506, 0.909, 9.503], [2.352, 7.379, 5.756], [8.678, 5.124, 7.65], [9.481, 9.86, 12.19], [8.868, 3.363, 9.758], [1.629, 8.667, 6.477], [6.547, 6.874, 11.962], [2.929, 0.099, 15.909], [1.841, 8.872, 9.608], [7.187, 3.335, 18.396], [1.655, 8.47, 8.103], [7.398, 9.168, 8.566], [3.722, 6.672, 11.158], [8.026, 9.463, 11.596], [4.189, 0.309, 10.902], [3.836, 0.393, 6.334], [2.869, 3.189, 7.565], [9.441, 3.487, 12.24], [0.127, 3.354, 7.868], [4.46, 6.759, 14.0], [7.943, 5.652, 6.286], [7.91, 9.407, 5.466], [3.96, 9.619, 13.248], [6.96, 10.434, 7.646], [2.785, 7.776, 10.404], [5.672, 6.67, 7.929], [6.789, 10.482, 6.025], [5.194, 10.15, 5.784], [2.195, -0.036, 9.514], [5.275, 7.125, 11.037], [5.534, 3.272, 6.691], [2.261, 2.764, 13.525], [0.074, 8.82, 5.989], [6.182, 8.06, 8.625], [6.534, 6.389, 6.598], [7.602, 4.289, 5.413], [2.514, 9.981, 6.083], [3.943, 3.288, 6.335], [0.425, 9.031, 10.38], [9.007, 8.393, 6.192], [2.806, 1.146, 17.143], [3.984, 0.674, 7.94], [2.973, 6.073, 6.504], [8.116, 2.613, 7.316], [3.692, 1.853, 5.581], [7.9, 1.555, 11.507], [1.542, 4.294, 9.642], [9.042, 3.619, 8.164], [3.614, 4.779, 5.681], [7.008, 1.477, 5.38], [0.892, 2.13, 14.183], [8.846, 6.849, 5.639], [9.038, 1.858, 16.968], [3.628, 5.108, 10.782], [8.65, 8.45, 7.79], [5.913, 5.393, 8.897], [0.292, 10.346, 11.346], [10.406, 1.348, 10.784], [9.163, 2.386, 11.007], [3.319, 0.229, 12.31], [2.677, 3.805, 10.663], [3.858, 2.24, 20.878], [6.065, 0.513, 14.868], [7.038, 2.917, 6.15], [7.822, 9.718, 10.022], [1.665, 5.462, 7.255], [6.676, 5.499, 20.29], [0.401, 5.742, 24.498], [6.736, 0.562, 18.569], [2.76, 3.941, 20.35], [8.041, 7.484, 22.49], [5.321, 0.488, 22.685], [9.692, 5.666, 16.967], [8.086, 2.232, 24.444], [0.58, 9.779, 14.656], [0.396, 2.242, 24.504], [5.258, 9.237, 18.898], [2.493, 7.509, 20.298], [10.289, 5.866, 19.035], [5.101, 5.902, 19.087], [0.394, 9.245, 24.505], [6.793, 3.983, 24.071], [7.706, 7.472, 20.39], [1.082, 7.491, 18.806], [6.67, 9.326, 20.473], [9.18, 5.81, 20.791], [6.332, 7.515, 18.828], [8.041, 3.981, 22.486], [8.086, 9.229, 24.45], [5.32, 3.988, 22.681], [1.543, 7.494, 24.076], [0.071, 0.49, 22.688], [2.751, 0.563, 20.422], [2.791, 7.499, 22.489], [1.552, 2.269, 19.832], [9.317, 2.205, 20.78], [8.041, 0.48, 22.492], [5.32, 7.491, 22.683], [0.456, 7.152, 15.042], [7.875, 3.786, 20.346], [0.069, 7.493, 22.689], [4.205, 2.239, 22.97], [6.792, 7.484, 24.074], [1.191, 1.578, 17.193], [5.456, 5.256, 17.137], [1.541, 0.493, 24.079], [8.09, 5.728, 24.444], [9.456, 2.238, 22.973], [3.949, 9.364, 20.735], [5.644, 2.236, 24.498], [2.837, 9.244, 24.449], [1.85, 5.319, 16.758], [3.331, 0.348, 18.488], [4.602, 9.73, 15.176], [10.289, 9.074, 19.155], [10.322, 2.122, 18.797], [1.408, 9.47, 20.322], [1.704, -0.012, 12.131], [7.782, 0.555, 20.427], [2.792, 3.991, 22.485], [2.842, 5.743, 24.44], [2.839, 2.246, 24.447], [9.458, 5.737, 22.972], [2.757, 3.799, 14.658], [6.782, 2.223, 20.774], [9.019, 7.5, 18.862], [9.454, 9.24, 22.976], [6.79, 0.483, 24.076], [9.163, 9.095, 20.881], [5.648, 5.737, 24.495], [4.209, 5.74, 22.967], [3.934, 5.78, 20.836], [0.07, 3.988, 22.687], [1.433, 5.511, 20.24], [3.847, 7.551, 18.874], [1.546, 3.991, 24.074], [4.204, 9.24, 22.974], [5.643, 9.236, 24.502], [2.792, 0.497, 22.492], [1.979, 3.539, 12.118], [3.589, 4.332, 16.411], [4.017, 7.737, 15.173], [0.309, 5.304, 15.54], [7.061, 1.926, 17.192], [3.768, 2.405, 16.869], [3.409, 6.651, 12.789], [10.515, 9.463, 17.096], [9.15, 5.353, 12.172], [1.304, 8.654, 15.946], [9.059, 5.55, 14.01], [9.402, 0.39, 19.076], [6.726, 5.445, 15.657], [4.854, 5.31, 14.764], [6.958, 1.33, 13.324], [7.024, 3.667, 15.458], [3.651, 4.429, 18.642], [9.658, 3.948, 18.985], [5.976, 7.135, 13.482], [5.295, 9.362, 16.988], [10.267, 1.026, 15.323], [6.894, 10.047, 12.625], [8.609, 1.153, 14.286], [3.388, 1.648, 13.159]]}, "run_times": ["melt and quench of 2 cells with the learned potential PET-MAD, 64 runs (168 atoms): 2,189 to 7,628 s each on 4 vCPUs (AMD EPYC, Intel Xeon).", "r²SCAN relaxation, 128 runs (168 atoms): 124 to 956 s each on 16 vCPUs (AMD EPYC, Intel Xeon).", "HSE06 single point, 3 runs (168 atoms): 392 to 545 s each on 16 vCPUs (AMD EPYC)."]}